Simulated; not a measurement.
{"formula": "V4MnRu", "space_group": "Cmmm", "property": "relaxed structure and formation energy", "method": {"name": "r²SCAN", "program": "dft", "known_error": "On magnetic metals in our tests, it missed measured formation enthalpies by 0.08 eV per atom and volumes by 2% on average. Its competing phases and elements may have used any of our builds. Put on one zero, their energies agreed within 0.13 meV per atom in nine of ten, but about one magnetic run in fifty ended in another state."}, "notes": ["A learned potential took the relaxation's first steps, and DFT finished it. No distortion of lower symmetry was looked for, except any that an order of spins or orbitals brings, so the crystal may be unstable against one.", "The hull is built from a list of measured and predicted phases of these elements, in the same method. Most of those were relaxed by a learned potential and then loosely by DFT, which in a few left the potential's cell as it was.", "In our tests the cohesive energies of 22 transition metals missed by 0.4 eV per atom on average, and a compound carries its elements' errors in proportion.", "The states at the Fermi level are averaged over about 0.1 eV.", "A label such as V1 counts that element's sites, in the structure's order.", "The formation energy is relative to bcc V, antiferromagnetic δ-Mn (lower in r²SCAN than its usual form) and hcp Ru.", "Our list of phases has no other structure of this formula, so none was compared.", "r²SCAN can give a metal moments that are too large, or that the real one lacks, and can choose the wrong order."], "structure": {"cell": {"a": 4.173, "b": 8.96, "c": 4.163}, "sites": [["V", "4i", 0, 0.3331, 0], ["V", "4j", 0, 0.1646, 0.5], ["Mn", "2a", 0, 0, 0], ["Ru", "2c", 0.5, 0, 0.5]], "relaxed_in": "r²SCAN", "before_relaxation": {"source": "a calculated one from the Alexandria database", "space_group": "Cmmm", "cell": {"a": 4.177, "b": 8.952, "c": 4.157}, "sites": [["V", "4i", 0, 0.3337, 0], ["V", "4j", 0, 0.1647, 0.5], ["Mn", "2a", 0, 0, 0], ["Ru", "2c", 0.5, 0, 0.5]]}}, "values": {"formation_energy_eV_per_atom": -0.26, "energy_above_hull_meV_per_atom": 42, "cohesive_energy_eV_per_atom": 4.96, "band_gap_eV": 0.0, "states_at_fermi_level_per_eV_per_atom": 0.61, "unenhanced_sommerfeld_coefficient_mJ_per_K2_per_mol_of_atoms": 1.44, "density_g_per_cm3": 7.68, "volume_Å3_per_atom": 12.97, "magnetic_order": "antiferromagnetic", "kind_of_order_is_decided_in_this_method": true, "net_moment_μB_per_formula_unit": 0.0, "dimensions_of_bonding": 3, "is_polar": false, "nearest_neighbours_Å": {"V–Mn": 2.55, "V–Ru": 2.56}, "neighbours": {"V1": "2 Ru at 2.56 Å, 9 V (4 at 2.56 to 2.57 and 5 at 2.95 to 2.99 Å) and 3 Mn (2 at 2.57 and 1 at 2.98 Å)", "V2": "2 Mn at 2.55 Å, 3 Ru (2 at 2.56 and 1 at 3.00 Å) and 9 V (2 at 2.57, 2 at 2.59 and 5 at 2.95 Å)", "Mn": "10 V (4 at 2.55, 4 at 2.57 and 2 at 2.98 Å) and 4 Ru at 2.95 Å", "Ru": "10 V (8 at 2.56 and 2 at 3.00 Å) and 4 Mn at 2.95 Å"}, "lowest_mixture_of_other_formulas": [{"formula": "V3Ru", "space_group": "Immm", "share_of_atoms": 0.667, "formation_energy_eV_per_atom": -0.341, "structure_is_by_analogy": true}, {"formula": "VMn", "space_group": "Pm-3m", "share_of_atoms": 0.333, "formation_energy_eV_per_atom": -0.224, "structure_is_from": "the Materials Project"}], "energy_above_that_mixture_meV_per_atom": 42}, "run_times": {"relaxation_and_ground_state": ["The learned potential PET-OMat, first guess at the structure, which DFT may not use (6 atoms): 7 s on 4 vCPUs (Intel Xeon).", "r²SCAN single point, 18 runs (6 atoms): from 5 s (640 k-points, light settings) to 22 s (640 k-points, spin-polarised, light settings) on 4 vCPUs (AMD EPYC), summing to 4.0 min.", "r²SCAN single point, 23 runs (12 atoms, spin-polarised): from 9 s (320 k-points, light settings) to 31 s (378 k-points, light settings) on 16 vCPUs, summing to 6.2 min.", "r²SCAN relaxation, 9 runs: from 9 s (6 atoms, 1,152 k-points, 4 steps) to 25 s (12 atoms, 252 k-points, spin-polarised, 9 steps) on 16 vCPUs, summing to 2.6 min.", "r²SCAN relaxation (6 atoms, 504 k-points, 7 steps): 18 s on 4 vCPUs (Intel Xeon).", "r²SCAN single point, 2 runs (6 atoms, spin-polarised): 39 s (504 k-points, light settings) and 48 s (128 k-points) on 4 vCPUs.", "r²SCAN single point with band energies (12 atoms, 576 k-points, bands at 246 k-points, spin-polarised): 24 s on 16 vCPUs (AMD EPYC).", "Together these used 2.9 vCPU-hours."]}}